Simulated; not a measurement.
{"formula": "MgFeGeO4", "space_group": "Imma", "property": "electric field gradients and quadrupole couplings", "method": {"name": "r²SCAN+U (U = 2.5 eV on Fe)", "program": "dft", "known_error": "In our tests on 74 crystals, none a known magnet or with a U, 83 quadrupole couplings lay typically 10% from the measured ones, but small ones can be far off, and in four salts with nearly degenerate d orbitals Fe's Mössbauer splittings were mostly 1.6 to 3 times too large."}, "notes": ["The gradients are for atoms at rest. Vzz is the tensor's principal value of largest size. A coupling is the size of eQVzz/h, for the isotope's tabulated quadrupole moment Q (Stone, IAEA, INDC(NDS)-0833, 2021). A site's number counts its element's sites in the structure's order.", "The gradients are those of the magnetic state, whose order, uneven filling of the orbitals or slight distortion can give a site a gradient or an asymmetry that the structure's symmetry forbids. Where it makes a site's atoms differ, the largest is given. An NQR line leaves out the hyperfine field of that order, which would split it.", "The remaining notes are on the crystal's structure and ground state.", "In our tests on oxides, the gap in r²SCAN with a U missed measured ones by 0.5 eV on average, and was about as often too wide as too narrow.", "r²SCAN+U can choose the wrong magnetic order, or give one to a crystal that really has none."], "caution": "The crystal's structure or ground state is in some doubt; see the notes after the results.", "structure": {"cell": {"a": 5.823, "b": 5.966, "c": 8.368}, "sites": [["Mg", "4a", 0, 0, 0], ["Fe", "4c", 0.25, 0.25, 0.25], ["Ge", "4e", 0, 0.25, 0.6248], ["O", "8h", 0, 0.0079, 0.7492], ["O", "8i", 0.2498, 0.25, 0.9971]], "relaxed_in": "r²SCAN+U (U = 2.5 eV on Fe)", "starting_structure": "a calculated one from the Alexandria database"}, "values": {"sites": {"Mg": {"Vzz_1e21_V_per_m2": 0.95, "asymmetry": 0.15, "Vzz_axis": "at 61° to its shortest bond (to O)", "isotope": "25Mg", "quadrupole_coupling_size_MHz": 4.55, "highest_NQR_line_MHz": 1.36}, "Fe": {"Vzz_1e21_V_per_m2": -17.0, "asymmetry": 0.44}, "Ge": {"Vzz_1e21_V_per_m2": 0.3, "asymmetry": 0.33, "isotope": "73Ge", "quadrupole_coupling_size_MHz": 1.4, "highest_NQR_line_MHz": 0.232}, "O1": {"Vzz_1e21_V_per_m2": 10.5, "asymmetry": 0.08, "isotope": "17O", "quadrupole_coupling_size_MHz": 6.51, "highest_NQR_line_MHz": 1.95}, "O2": {"Vzz_1e21_V_per_m2": 10.5, "asymmetry": 0.05, "isotope": "17O", "quadrupole_coupling_size_MHz": 6.51, "highest_NQR_line_MHz": 1.95}}}, "ground_state": {"method": "r²SCAN+U", "program": "dft", "energy_above_hull_meV_per_atom": 0, "magnetic_order": "antiferromagnetic"}, "notes_on_the_results": {"notes": ["The remaining notes are on the crystal's structure and ground state.", "The electrons with a U may settle in several states, and this is the lowest that a search found in this cell."]}, "run_times": {"this_property": ["r²SCAN+U single point with electric field gradients (28 atoms, 150 k-points, spin-polarised): 35 s on 16 vCPUs (AMD EPYC)."]}}